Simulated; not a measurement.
{"formula": "LaTiO2N", "space_group": "I2_12_12_1", "property": "Pockels effect", "method": {"name": "r²SCAN perturbation theory for χ⁽²⁾, the Raman tensors, the Born charges and the vibrations at Γ, in a clamped cell at 0 K and at low optical frequency", "program": "The DFT code, with our own scripts for combining those by Veithen, Gonze and Ghosez's formula", "known_error": "In our tests of χ⁽²⁾, from which the electrons' part follows, on 17 crystals with gaps over 1.5 eV in r²SCAN, a main entry was typically 15% from the one measured with infrared light and at worst 3 times it, in NaNO₂, and small entries were far rougher."}, "notes": ["The electrons' response keeps r²SCAN's own gap, which is about 1.6 eV on its k-mesh, though a mesh can miss the band edges. The electrons' part of r doesn't rest on the vibrations, and is given for its own best directions.", "The remaining notes are on the crystal's structure and ground state.", "The gap in r²SCAN is typically 20 to 30% too narrow, by our tests."], "values": {"largest_r_pm_per_V": null, "largest_n3r_pm_per_V": null, "largest_n3r_over_the_permittivity_along_the_field_pm_per_V": null, "largest_electrons_part_pm_per_V": 0.76, "refractive_indices_for_light_polarised": {"along a": 2.704, "along b": 3.028, "along c": 2.579}}, "structure": {"cell": {"a": 5.614, "b": 5.629, "c": 7.778}, "sites": [["La", "4b", 0.25, 0.0072, 0], ["Ti", "4a", 0.7302, 0, 0.25], ["O", "4b", 0.25, 0.5727, 0], ["O", "4c", 0, 0.25, 0.2062], ["N", "4c", 0, 0.25, 0.7849]], "relaxed_in": "r²SCAN", "starting_structure": "a calculated one from the Materials Project"}, "ground_state": {"method": "r²SCAN", "program": "dft", "energy_above_hull_meV_per_atom": 0, "magnetic_order": "none"}, "notes_on_the_results": {"notes": ["No r is given. A vibration at Γ is imaginary, at 65i cm⁻¹, so in r²SCAN the crystal would distort, unless zero-point motion or heat holds it. The ions' response is given only at a minimum. That vibration's kinetic energy is 50% Ti and 44% O. Moving the atoms along the vibration at 65i cm⁻¹ would lower the space group to C2."]}, "run_times": {"this_property": ["r²SCAN DFPT Raman tensors and χ⁽²⁾ with their ground state (10 atoms, 4×4×4 k-mesh, 6×6×6 k-mesh for the density and further k-points of its own for the field's response): 2.5 min on 16 vCPUs (AMD EPYC).", "r²SCAN DFPT Γ-point phonons, permittivity and Born charges with their ground state (10 atoms, 5×5×5 k-mesh, further k-points of its own for the field's response): 3.3 min on 4 vCPUs (Intel Xeon 6975P-C).", "Together these used 54 vCPU-minutes."]}}